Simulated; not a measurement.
{"material": "amorphous Ge₃₂Te₆₈", "family": "selector and phase-change alloys", "design": {"base": "Te", "second": "Ge", "second_percent": 32, "third": null, "third_percent": 0, "fourth": null, "fourth_percent": 0}, "nominal_atomic_percent": {"Ge": 32.0, "Te": 68.0}, "method": "One cell of this glass, which learned potentials quenched from the melt and DFT then relaxed. One cell's values scatter about the glass's. The melts were cooled under a load, which was chosen to bring six trial glasses near their measured densities. So fast a quench leaves more disorder than a real glass has, and the composition may really crystallise or unmix. VASP then calculated the cells in r²SCAN+rVV10 at one k-point, without spin. A cell counts as relaxed if no force is over 0.15 eV/Å. A learned potential proposes how the ions follow a strain or a field, and directions in which it slides are pinned. That can leave one cell's modulus a fifth too high. The moduli are Voigt's averages, an upper bound. Neighbours are counted within 0.4 Å of the sum of their covalent radii but not across four-membered rings, and their means are over the atoms. The mean bond length averages each kind of bond's median. The formation energy is from the elements' crystals and molecules, whose runs had their own cutoff and k-meshes, with no correction. The electrons' responses are plain r²SCAN's. The spectrum is of independent electrons on a finer mesh, with the empty bands raised by HSE06's shift. Tauc's line is fitted where α is 100,000 to 400,000 per cm. The index is at 1550 nm, from that spectrum alone. The index leaves out the defects' absorption, below the Tauc gap or under 0.25 eV in r²SCAN. A nearly gapless cell's index can be a fifth from the others'.", "check_against_measurements": {"summary": "Against measurements on chalcogenide films and glasses, this method's mean error, and its root-mean-square error in a change, were: density 3% low and 4% (32 cases, and 1 with no value); Young's modulus 14% low and 20% (32 cases); index 7% high and 11% (18 cases); dielectric constant κ 4% high and 24% (8 cases, and 2 with no value); Tauc gap 22% low and 29% (27 cases). Over amorphous materials of all sorts, they were 1% high and 2% for 50 bond lengths, and 1% high and 13% for 53 coordination numbers. Between like materials the Tauc gap did no better than predicting no change. There were too few cases to judge dielectric constant κ. No formation energy or thermal conductivity was compared.", "properties": {"density": {"bar": "met", "least_change_taken_as_resolved": "10%"}, "Young's modulus": {"bar": "missed, with an error in a change of 20%, against a bar of 13% and 44% for predicting no change", "least_change_taken_as_resolved": "22%"}, "refractive index": {"bar": "missed, with an error in a change of 11%, against a bar of 3.5% and 22% for predicting no change", "least_change_taken_as_resolved": "13%"}, "mean bond length": {"bar": "missed, with an error in a change of 2.7% among films, against a bar of 2% and 22% for predicting no change", "least_change_taken_as_resolved": "4%"}, "mean coordination number": {"bar": "missed, with an error in a change of 13% (15% among films), against a bar of 10% and 69% for predicting no change", "least_change_taken_as_resolved": "17%"}}, "failed": {"Tauc gap, between like materials": "an error in a change of 29%, against a bar of 9% and 24% for predicting no change"}}, "atoms_in_the_cell": {"Ge": 32, "Te": 68}, "density_g_per_cm3": 5.535, "youngs_modulus_gpa": 21.646, "mean_coordination": 2.8, "mean_bond_length_angstrom": 2.717, "formation_energy_ev_per_atom": 0.061, "static_dielectric_constant": 33.319, "refractive_index": 5.013, "tauc_gap_ev": 0.426, "bulk_modulus_gpa": 18.554, "shear_modulus_gpa": 8.29, "electronic_dielectric_constant": 20.893, "hse06_gap_between_levels_at_gamma_ev": 0.616, "failures": [], "structure_from_the_learned_potential": {"cubic_cell_side_angstrom": 14.758, "positions_angstrom": {"Ge": [[3.032, 8.886, 7.279], [12.321, 4.454, 5.964], [7.105, 0.462, 10.448], [5.902, 3.177, 3.284], [2.27, 0.992, 14.527], [2.073, 1.979, 7.604], [14.442, 7.326, 7.341], [7.479, 5.99, 1.264], [8.176, 13.125, 11.148], [3.031, 5.26, 5.899], [7.62, 4.451, 11.102], [13.185, 11.575, 13.862], [11.663, 11.3, 4.31], [6.598, 9.767, 1.013], [8.564, 12.636, 2.696], [5.214, 7.161, 12.738], [14.076, 7.909, 13.514], [13.412, 11.155, 1.533], [10.859, 1.033, 4.876], [5.697, 14.211, 14.459], [0.645, 13.357, 8.209], [0.271, 14.698, 11.694], [4.906, 6.029, 1.167], [8.016, 2.624, 6.599], [11.819, 14.222, 10.087], [8.242, 1.888, 2.264], [14.392, 4.003, 13.535], [9.404, 8.872, 3.433], [11.063, 7.07, 8.709], [10.381, 4.678, 13.903], [4.221, 13.415, 11.339], [9.719, 5.02, 2.944]], "Te": [[7.301, 4.629, 5.0], [8.44, 7.927, 8.102], [1.637, 9.685, 5.229], [7.534, 7.707, 13.935], [10.079, 5.504, 11.408], [8.808, 11.764, 9.025], [11.233, 6.249, 0.993], [10.408, 14.032, 12.348], [4.471, 1.593, 0.982], [8.95, 2.259, 10.321], [12.268, 8.897, 10.196], [8.016, 3.684, 14.589], [0.404, 10.201, 12.856], [13.449, 14.123, 14.096], [12.419, 8.936, 7.061], [4.802, 7.146, 6.625], [4.403, 4.344, 10.089], [0.328, 1.51, 1.427], [13.454, 5.068, 8.249], [2.739, 11.108, 10.416], [8.253, 5.096, 8.506], [2.468, 13.323, 13.441], [11.505, 8.226, 12.909], [11.871, 13.092, 2.352], [0.566, 4.457, 1.13], [14.737, 5.984, 11.879], [6.729, 8.352, 3.411], [5.064, 2.193, 7.348], [5.835, 12.41, 2.537], [5.482, 1.22, 12.323], [1.321, 8.206, 9.153], [13.298, 12.234, 6.097], [1.528, 2.485, 12.454], [1.879, 2.18, 4.832], [4.403, 10.912, 8.219], [3.826, 8.481, 1.254], [3.638, 4.792, 3.093], [0.871, 6.816, 5.051], [5.258, 10.643, 4.562], [2.926, 12.437, 5.718], [9.301, 10.858, 5.271], [3.658, 9.174, 13.334], [14.085, 1.015, 7.693], [10.91, 11.136, 12.705], [1.909, 4.447, 8.732], [7.55, 9.303, 10.45], [2.329, 0.152, 9.701], [10.995, 6.407, 4.883], [4.121, 5.027, 13.667], [4.82, 1.117, 4.719], [13.753, 12.464, 10.191], [10.175, 14.132, 8.087], [0.202, 7.453, 1.115], [10.813, 2.597, 7.005], [9.329, 10.426, 1.212], [12.713, 9.188, 3.104], [6.597, 11.679, 12.561], [5.945, 14.444, 8.227], [10.937, 2.477, 2.652], [8.336, 14.522, 0.565], [13.096, 1.729, 10.391], [1.746, 13.606, 3.381], [5.255, 7.084, 10.145], [8.266, 0.349, 4.879], [13.479, 14.731, 4.85], [12.101, 2.688, 13.625], [1.259, 11.397, 1.817], [13.999, 3.407, 4.288]]}}, "structure_relaxed_by_dft": {"cubic_cell_side_angstrom": 14.889, "positions_angstrom": {"Ge": [[3.054, 9.112, 7.381], [12.582, 4.399, 6.09], [7.367, 0.552, 10.578], [5.816, 3.156, 3.08], [2.383, 1.016, 14.555], [2.301, 2.078, 7.79], [14.667, 7.329, 7.464], [7.348, 6.375, 1.534], [8.224, 13.19, 11.072], [3.241, 5.36, 6.133], [7.479, 4.251, 10.992], [13.223, 11.641, 13.976], [11.594, 11.441, 4.281], [6.368, 9.781, 1.459], [8.515, 12.863, 2.502], [5.223, 7.335, 12.923], [14.482, 7.962, 13.674], [13.412, 11.422, 1.555], [11.039, 1.1, 4.841], [5.822, 14.368, 14.611], [0.491, 13.375, 8.096], [0.246, 14.568, 11.705], [4.809, 6.292, 1.255], [8.143, 2.567, 6.307], [11.955, 14.024, 10.109], [8.342, 1.939, 2.102], [14.551, 4.109, 13.602], [9.416, 8.96, 3.314], [11.129, 6.073, 9.881], [10.143, 4.738, 14.087], [4.349, 13.5, 11.478], [10.308, 4.919, 3.15]], "Te": [[7.897, 4.589, 4.432], [9.209, 7.384, 8.41], [1.81, 9.724, 5.151], [7.347, 8.101, 14.258], [9.23, 6.112, 11.987], [8.715, 11.988, 8.78], [10.902, 6.444, 1.045], [10.5, 13.847, 12.338], [4.621, 1.804, 0.799], [9.284, 2.266, 10.726], [12.276, 8.511, 10.178], [7.886, 3.645, 14.805], [0.501, 10.384, 13.152], [13.476, 14.198, 14.006], [12.505, 8.777, 7.264], [4.859, 7.345, 6.927], [4.418, 4.03, 10.273], [0.472, 1.45, 1.384], [13.747, 5.009, 8.359], [2.712, 11.228, 10.591], [7.657, 5.132, 8.341], [2.751, 13.413, 13.688], [11.904, 8.134, 13.275], [11.609, 13.218, 2.307], [0.661, 4.356, 1.126], [0.356, 6.094, 12.014], [6.709, 8.313, 3.614], [5.053, 2.651, 7.757], [5.633, 12.383, 2.427], [5.583, 1.129, 12.373], [1.296, 8.518, 9.254], [13.465, 12.258, 5.889], [1.386, 2.398, 12.472], [2.13, 2.171, 5.111], [4.4, 11.107, 8.395], [3.695, 8.793, 1.298], [3.645, 4.936, 3.196], [1.059, 6.85, 5.169], [5.582, 11.984, 5.147], [2.822, 12.586, 5.723], [9.297, 10.843, 5.275], [3.63, 9.384, 13.455], [13.995, 0.832, 7.614], [11.018, 10.998, 12.747], [1.963, 4.502, 8.917], [7.659, 9.182, 10.232], [2.412, 0.004, 9.451], [11.381, 6.471, 5.042], [4.031, 5.264, 13.863], [4.95, 1.346, 4.927], [13.902, 12.293, 10.128], [10.399, 14.117, 8.011], [0.266, 7.385, 1.182], [10.806, 2.659, 7.062], [9.029, 10.583, 1.095], [12.692, 9.38, 3.035], [6.527, 11.878, 12.512], [6.274, 0.111, 8.249], [11.1, 2.466, 2.469], [8.509, 14.697, 0.412], [13.281, 1.387, 10.426], [1.859, 13.879, 3.375], [5.475, 7.441, 10.333], [8.548, 0.213, 4.915], [13.658, 14.854, 4.827], [12.053, 3.152, 13.235], [1.164, 11.763, 1.751], [14.171, 3.308, 4.403]]}}, "run_times": ["melt and quench on a learned NEP in LAMMPS, and an anneal on PET-MAD-S 1.6, 6 runs (100 atoms): 1,688 to 1,781 s each on 4 vCPUs (AMD EPYC).", "r²SCAN+rVV10 relaxation in VASP, 6 runs (100 atoms): 797 to 2,290 s each on 16 vCPUs (AMD EPYC, Intel Xeon).", "r²SCAN response to a field in VASP, with no result, 2 runs: 4,259 to 9,806 s each on 16 vCPUs (AMD EPYC, Intel Xeon).", "r²SCAN+rVV10 elastic constants in VASP, 6 runs (100 atoms): 822 to 1,827 s each on 16 vCPUs (AMD EPYC, Intel Xeon).", "HSE06 levels in VASP, 4 runs (100 atoms): 143 to 244 s each on 16 vCPUs (AMD EPYC, Intel Xeon).", "r²SCAN optical spectrum in VASP, 4 runs (100 atoms): 367 to 721 s each on 16 vCPUs (AMD EPYC, Intel Xeon).", "r²SCAN response to a field in VASP, 2 runs (100 atoms): 1,890 to 2,970 s each on 16 vCPUs (AMD EPYC, Intel Xeon).", "r²SCAN+rVV10 force constants in VASP, 2 runs (100 atoms): 653 to 911 s each on 16 vCPUs (AMD EPYC, Intel Xeon)."]}